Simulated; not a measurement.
{"formula": "Ru4ZnSi3", "space_group": "P4/mmm", "property": "electric field gradients and quadrupole couplings", "method": {"name": "r²SCAN", "program": "dft", "known_error": "In our tests on 74 crystals, 83 quadrupole couplings of various elements lay typically 10% from the measured ones, and within 25% four times in five, though small ones can be far off."}, "notes": ["The gradients are for atoms at rest. Vzz is the tensor's principal value of largest size. A coupling is the size of eQVzz/h, for the isotope's tabulated quadrupole moment Q (Stone, IAEA, INDC(NDS)-0833, 2021). A site's number counts its element's sites in the structure's order."], "caution": "Some of these results are doubtful; see the notes after them.", "structure": {"cell": {"a": 4.128, "c": 5.869}, "sites": [["Ru", "4i", 0, 0.5, 0.2585], ["Zn", "1a", 0, 0, 0], ["Si", "1b", 0, 0, 0.5], ["Si", "1c", 0.5, 0.5, 0], ["Si", "1d", 0.5, 0.5, 0.5]], "relaxed_in": "r²SCAN", "starting_structure": "a calculated one from the Alexandria database"}, "values": {"sites": {"Ru": {"Vzz_1e21_V_per_m2": -1.5, "asymmetry": 0.39, "isotope": "101Ru", "quadrupole_coupling_size_MHz": 16.7, "highest_NQR_line_MHz": 4.88}, "Zn": {"Vzz_1e21_V_per_m2": -0.37, "asymmetry": 0.0, "Vzz_axis": "along c", "isotope": "67Zn", "quadrupole_coupling_size_MHz": 1.1, "highest_NQR_line_MHz": 0.329}, "Si1": {"Vzz_1e21_V_per_m2": -1.27, "asymmetry": 0.0}, "Si2": {"Vzz_1e21_V_per_m2": 1.37, "asymmetry": 0.0}, "Si3": {"Vzz_1e21_V_per_m2": 0.28, "asymmetry": 0.0}}}, "ground_state": {"method": "r²SCAN", "program": "dft", "energy_above_hull_meV_per_atom": 7, "magnetic_order": "none"}, "notes_on_the_results": {"notes": ["At Zn, a coarser mesh of k-points changes the gradient by 5%.", "At Ru, Si1, Si2 and Si3, a coarser mesh of k-points may change the gradient by up to a quarter, or by 0.04 × 10²¹ V/m² where it is small."]}, "run_times": {"this_property": ["r²SCAN single point with electric field gradients (8 atoms, 3,920 k-points): 10 s on 16 vCPUs (AMD EPYC).", "r²SCAN single point with electric field gradients (8 atoms, 1,792 k-points): 19 s on 4 vCPUs (AMD EPYC).", "Together these used 3.9 vCPU-minutes."]}}